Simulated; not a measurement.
{"formula": "Ag2Pd2RhO6", "space_group": "C2/m", "property": "Bader charges", "method": {"name": "r²SCAN, with Bader's analysis of the density", "program": "our DFT code", "known_error": "In our tests on over 100 crystals, our DFT code's and VASP's mean charges of an element differed by 0.01 e in the median, and by about 0.3 e at most, in perchlorates, where our DFT code's match a calculation with all the electrons."}, "notes": ["Sites are numbered by element in the order of the structure's list, and are given only where an element's atoms differ by 0.05 e or more.", "A Bader charge is not an oxidation state: in a salt it's usually smaller, and in an alloy it also counts how the atoms share the space.", "Our own script averages the atoms' charges, and gives any maximum of the density on a bond between two like atoms of a non-metal or metalloid to those atoms.", "Electrons between the atoms, as in an electride, count as an atom's unless the density has a maximum there.", "The remaining notes are on the crystal's structure and ground state.", "Without a U, r²SCAN can turn an insulating oxide or halide with moments into a metal.", "r²SCAN can give a metal moments that are too large, or that the real one lacks, and can choose the wrong order."], "caution": "The crystal's structure or ground state is in some doubt; see the notes after the results.", "structure": {"cell": {"a": 5.409, "b": 9.179, "c": 6.341, "beta": 102.64}, "sites": [["Ag", "4g", 0, 0.1657, 0], ["Pd", "4h", 0, 0.3368, 0.5], ["Rh", "2c", 0, 0, 0.5], ["O", "4i", 0.369, 0, 0.6605], ["O", "8j", 0.1196, 0.1671, 0.3353]], "relaxed_in": "r²SCAN", "starting_structure": "a calculated one from the Alexandria database"}, "values": {"mean_charges_e": {"Ag": 0.59, "Pd": 1.35, "Rh": 1.41, "O": -0.88}, "charges_of_unlike_sites_e": {"O1": -0.84, "O2": -0.9}, "mean_basin_volumes_Å3": {"Ag": 23.7, "Pd": 11.9, "Rh": 11.8, "O": 11.7}}, "ground_state": {"method": "r²SCAN", "program": "our DFT code", "energy_above_hull_meV_per_atom": 97, "magnetic_order": "antiferromagnetic", "kind_of_order_is_decided_in_this_method": false}, "notes_on_the_results": {"notes": ["The remaining notes are on the crystal's structure and ground state.", "The magnetic order is undecided, since the lowest states are too close to rank with confidence."]}, "run_times": {"this_property": ["Our DFT code, r²SCAN single point with Bader charges (22 atoms, 336 k-points, spin-polarised): 72 s on 16 vCPUs (AMD EPYC)."]}}